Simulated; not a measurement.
{"formula": "CsGeB3O7", "space_group": "Pna2_1", "property": "relaxed structure and ground state", "method": {"name": "PBEsol", "program": "VASP 6.6.1", "in_general": "The crystal is relaxed with density functional theory in VASP, a plane-wave PAW code, using PBEsol, a GGA functional, with spin. DFT starts from a learned potential's guess (PET-MAD or PET-OMat) where that lies near the starting structure, and from the starting structure too where the guess goes far. A few collinear magnetic orders are tried wherever a moment survives, and the relaxation keeps the starting symmetry unless such an order lowers it. All this is at 0 K, for perfectly ordered crystals, without zero-point energy, spin–orbit coupling, a Hubbard U or long-range dispersion forces. VASP gives the energies, forces and stresses, and our own optimiser moves the atoms and the cell, with the stress corrected for the finite cutoff."}, "structure": {"cell": {"a": 9.578, "b": 9.84, "c": 7.013}, "sites": [["Cs", "4a", 0.0002, 0.1727, 0], ["Ge", "4a", 0.2284, 0.3899, 0.4859], ["B", "4a", 0.0404, 0.7181, 0.9515], ["B", "4a", 0.1523, 0.5658, 0.1914], ["B", "4a", 0.1738, 0.5092, 0.8604], ["O", "4a", 0.0733, 0.6752, 0.1471], ["O", "4a", 0.0931, 0.616, 0.8111], ["O", "4a", 0.1025, 0.852, 0.9121], ["O", "4a", 0.1104, 0.2624, 0.427], ["O", "4a", 0.1871, 0.549, 0.3807], ["O", "4a", 0.201, 0.4773, 0.0522], ["O", "4a", 0.2369, 0.421, 0.7349]], "relaxed_in": "PBEsol", "starting_structure": "a measured one from the Crystallography Open Database", "before_relaxation": {"space_group": "Pna2_1", "cell": {"a": 9.542, "b": 9.823, "c": 7.009}, "sites": [["Cs", "4a", 0.0035, 0.173, 0], ["Ge", "4a", 0.2301, 0.3904, 0.4883], ["B", "4a", 0.0394, 0.7178, 0.9548], ["B", "4a", 0.1524, 0.5646, 0.1914], ["B", "4a", 0.1749, 0.5109, 0.8611], ["O", "4a", 0.0742, 0.6744, 0.1482], ["O", "4a", 0.0919, 0.6163, 0.8131], ["O", "4a", 0.1014, 0.8522, 0.9145], ["O", "4a", 0.1125, 0.2635, 0.432], ["O", "4a", 0.1875, 0.5469, 0.3796], ["O", "4a", 0.2008, 0.4781, 0.0514], ["O", "4a", 0.2386, 0.4247, 0.7342]]}}, "values": {"volume_Å3_per_atom": 13.77, "density_g_per_cm3": 3.52, "formation_energy_eV_per_atom": -2.298, "band_gap_eV": 4.73, "least_direct_gap_eV": 4.73, "magnetic_order": "none"}, "measured": ["Measured at an unlisted temperature: a = 9.542 Å, b = 9.823 Å and c = 7.009 Å (Kong et al., Inorganic Chemistry, 2008; COD 4306484). The relaxed volume is 0.6% larger. In the measured cell, the relaxed fractional coordinates put every atom within 0.05 Å of its measured place."], "notes_on_the_results": {"notes": ["Relaxed CsGeB₃O₇: space group Pna2_1, 48 atoms in the primitive cell, 13.77 Å³ per atom, 3.52 g/cm³", "Neighbours: Cs has 12 O at 2.98 to 3.90 Å and 1 Ge at 3.81 Å [2 more O at 4.25 Å]. Ge has 4 O (2 at 1.74 and 2 at 1.77 Å) [GeO₄ tetrahedron, angles 106 to 113°]. B1 has 4 O (3 at 1.47 and 1 at 1.49 Å). B2 and B3 have 3 O at 1.35 to 1.41 Å. O1 and O2 have 2 B at 1.35 to 1.49 Å (123 to 124° apart) and 1 Cs at 2.98 to 3.14 Å. O3 and O5 have 1 B at 1.38 to 1.47 Å, 1 Ge at 1.74 to 1.77 Å (B–O–Ge 121 to 124°) and 2 Cs at 3.06 to 3.38 Å. O4 has 1 B at 1.47 Å, 1 Ge at 1.74 Å (B–O–Ge 121°) and 1 Cs at 3.30 Å. O6 has 2 B at 1.39 and 1.41 Å (118° apart) and 2 Cs at 3.24 and 3.58 Å. O7 has 1 B at 1.38 Å, 1 Ge at 1.77 Å (B–O–Ge 136°) and 3 Cs (1 at 3.27, 1 at 3.82 and 1 at 3.90 Å). The shortest Cs–B distance is 3.37 Å.", "Formation energy: −2.298 eV per atom, from bcc Cs (space group Im-3m), Ge (space group Fd-3m), α-rhombohedral B (space group R-3m) and O₂ molecules.", "Magnetism: no moments survive from a start with parallel spins.", "Band gap (PBEsol): 4.73 eV, direct, at Γ."]}, "run_times": {"this_calculation": ["The learned potential PET-MAD, first guess at the structure, which DFT may not use (48 atoms): 22 s on 4 vCPUs (AMD EPYC).", "VASP, PBEsol single point, 2 runs (48 atoms): 3.1 min (12 k-points, spin-polarised, light settings) and 4.0 min (36 k-points) on 32 vCPUs (Intel Xeon).", "The learned potential PET-OMat, finite-difference Hessian to precondition DFT's relaxation (48 atoms): 19 s on 4 vCPUs (AMD EPYC).", "VASP, PBEsol relaxation (48 atoms, 12 k-points, 3 steps): 5.7 min on 32 vCPUs (Intel Xeon).", "VASP, PBEsol single point with band energies (48 atoms, 16 k-points, bands at 51 k-points): 12 min on 32 vCPUs (Intel Xeon).", "Together these used 13 vCPU-hours."]}}